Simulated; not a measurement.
{"formula": "CaIrInSn", "space_group": "Amm2", "property": "Mössbauer parameters", "of": {"nucleus": "119Sn"}, "method": {"name": "r²SCAN", "program": "dft", "known_error": "In our tests its isomer shifts missed 27 measured ones by 0.12 mm/s on average, and its splittings were typically a quarter off, and too large for tin(II)."}, "notes": ["The parameters are for atoms at rest. Velocities are for the γ ray of 23.87 keV. The splitting has the sign of eQVzz, for the excited level's tabulated quadrupole moment Q of −132 mb (Stone, IAEA, INDC(NDS)-0833, 2021).", "The isomer shift is against CaSnO₃ or SnO₂, from the density at the nucleus by a straight line that is fitted to the measured shifts of 27 sites. How well it ranks similar crystals hasn't been tested.", "Spin–orbit coupling is left out, which can move the gradients at and beside Ir, In and Sn. In our tests it moved some heavy elements' by next to nothing, and Bi's in Bi₂Se₃ by over half."], "values": {"sites": {"Sn": {"isomer_shift_mm_per_s": 1.74, "quadrupole_splitting_mm_per_s": -1.07, "Vzz_1e21_V_per_m2": 12.7, "asymmetry": 0.35, "Vzz_axis": "at 64° to its shortest bond (to Ir)"}}}, "structure": {"cell": {"a": 7.695, "b": 4.35, "c": 10.672}, "sites": [["Ca", "2a", 0, 0, 0], ["Ca", "2b", 0.5, 0, 0.134], ["Ir", "2a", 0, 0, 0.2783], ["Ir", "2b", 0.5, 0, 0.8513], ["In", "4c", 0.3007, 0, 0.423], ["Sn", "4c", 0.2009, 0, 0.7171]], "relaxed_in": "r²SCAN", "starting_structure": "a calculated one from the Open Quantum Materials Database"}, "ground_state": {"method": "r²SCAN", "program": "dft", "energy_above_hull_meV_per_atom": 0, "magnetic_order": "none"}, "notes_on_the_results": {"notes": ["By Löwdin's projections, Sn's valence shell holds 1.35 s and 2.78 p electrons, of which the p orbital along the axis of Vzz holds 0.87 electrons, and the two across it 0.96 each on average. These counts move charge from anions to cations, so they compare only between sites with like neighbours, and to about 0.03 electron. In our tests an imbalance of under 0.2 electron followed the gradient poorly. In a few test crystals an s electron was worth about +3.6 mm/s of shift, and a p electron −0.4."]}, "run_times": {"this_property": ["r²SCAN single point with electric field gradients, 2 runs (8 atoms): 12 s (1,080 k-points) and 36 s (2,240 k-points) on 16 vCPUs (AMD EPYC).", "r²SCAN single point (8 atoms, 540 k-points): 40 s on 4 vCPUs (AMD EPYC).", "Together these used 15 vCPU-minutes."]}}